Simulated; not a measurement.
{"formula": "Gd3Ga5O12", "space_group": "Ia-3d", "property": "formation and cohesive energy", "units": {"formation energy": "eV per atom", "cohesive energy": "eV per atom"}, "notes": ["The measured volume is a single paper's, mostly at room temperature, and other papers' can differ from it by 1 or 2%.", "These energies are for 0 K, without zero-point motion, and without spin–orbit coupling unless their method names it.", "The starting structure is a measured one from the Crystallography Open Database, with 80 atoms in the primitive cell.", "Each ground state has the lowest of a few collinear magnetic orders, which needn't be the real crystal's.", "A method without structure_from relaxed the crystal itself. Its time sums all of its runs on this crystal, with any search of magnetic orders. A method with structure_from starts from that ground state, whose runs its time leaves out, and so does one with relaxed_again_from, which then relaxes the crystal by its own method. Runs on elements and free atoms, which many crystals share, are mostly left out too. Machines differ, so like runs' times can differ severalfold. K-points are counted before symmetry."], "calculated": {"the local density approximation": [{"method": "LDA", "program": "our DFT code", "notes": ["Its PAW files were made for PBE, and in tests two programs' LDA formation energies typically differed by 0.01 eV per atom, and by 0.02 in oxides."], "values": {"formation energy": -2.857}, "volume_above_measured_percent": -3.9, "magnetic_order": "antiferromagnetic, undecided", "vCPU_hours": 18, "longest_run": "Our DFT code, LDA single point (80 atoms, 4×4×4 k-mesh, spin-polarised): 7.4 min on 16 vCPUs (Intel Xeon)", "notes_on_the_results": {"notes": ["Its formation energy is from hcp Gd (space group P6_3/mmc, antiferromagnetic in LDA, unlike the real metal), α-Ga (space group Cmce) and O₂ molecules."]}}], "GGAs": [{"method": "BLYP", "program": "our DFT code", "values": {"formation energy": -2.552}, "volume_above_measured_percent": 6.3, "magnetic_order": "antiferromagnetic, undecided", "vCPU_hours": 18, "longest_run": "Our DFT code, BLYP single point with band energies (80 atoms, 4×4×4 k-mesh, bands at 9 k-points, spin-polarised): 9.4 min on 16 vCPUs (Intel Xeon)", "notes_on_the_results": {"notes": ["Its formation energy is from hcp Gd (space group P6_3/mmc, antiferromagnetic in BLYP, unlike the real metal), α-Ga (space group Cmce) and O₂ molecules."]}}, {"method": "PBE", "program": "VASP 6.6.1", "values": {"formation energy": -2.485}, "volume_above_measured_percent": 3.3, "magnetic_order": "antiferromagnetic", "notes_on_the_results": {"notes": ["Its formation energy is from hcp Gd (space group P6_3/mmc, antiferromagnetic in PBE, unlike the real metal), α-Ga (space group Cmce) and O₂ molecules."]}}, {"method": "PBE", "program": "our DFT code", "values": {"formation energy": -2.49}, "volume_above_measured_percent": 3.1, "magnetic_order": "antiferromagnetic, undecided", "vCPU_hours": 16, "longest_run": "Our DFT code, PBE single point with band energies (80 atoms, 4×4×4 k-mesh, bands at 14 k-points, spin-polarised): 11 min on 16 vCPUs (Intel Xeon)", "notes_on_the_results": {"notes": ["Its formation energy is from hcp Gd (space group P6_3/mmc, antiferromagnetic in PBE, unlike the real metal), α-Ga (space group Cmce) and O₂ molecules."]}}, {"method": "PBEsol", "program": "our DFT code", "values": {"formation energy": -2.594}, "volume_above_measured_percent": -0.8, "magnetic_order": "antiferromagnetic, undecided", "vCPU_hours": 18, "longest_run": "Our DFT code, PBEsol single point with band energies (80 atoms, 4×4×4 k-mesh, bands at 23 k-points, spin-polarised): 13 min on 16 vCPUs (Intel Xeon)", "notes_on_the_results": {"notes": ["Its formation energy is from hcp Gd (space group P6_3/mmc, antiferromagnetic in PBEsol, unlike the real metal), α-Ga (space group Cmce) and O₂ molecules."]}}, {"method": "PBEsol", "program": "VASP 6.6.1", "values": {"formation energy": -2.592}, "volume_above_measured_percent": -0.6, "magnetic_order": "antiferromagnetic", "notes_on_the_results": {"notes": ["Its formation energy is from hcp Gd (space group P6_3/mmc, antiferromagnetic in PBEsol, unlike the real metal), α-Ga (space group Cmce) and O₂ molecules."]}}, {"method": "revPBE", "program": "our DFT code", "values": {"formation energy": -2.336}, "volume_above_measured_percent": 5.3, "magnetic_order": "antiferromagnetic, undecided", "vCPU_hours": 16, "longest_run": "Our DFT code, revPBE single point with band energies (80 atoms, 4×4×4 k-mesh, bands at 14 k-points, spin-polarised): 9.4 min on 16 vCPUs (AMD EPYC)"}, {"method": "RPBE", "program": "our DFT code", "values": {"formation energy": -2.322}, "volume_above_measured_percent": 6.1, "magnetic_order": "antiferromagnetic, undecided", "vCPU_hours": 15, "longest_run": "Our DFT code, RPBE single point with band energies (80 atoms, 4×4×4 k-mesh, bands at 9 k-points, spin-polarised): 8.3 min on 16 vCPUs (AMD EPYC)"}], "GGAs with dispersion forces": [{"method": "BEEF-vdW", "program": "VASP 6.6.1", "values": {"formation energy": -2.51}, "volume_above_measured_percent": 4.5, "magnetic_order": "antiferromagnetic", "notes_on_the_results": {"notes": ["Its formation energy is from hcp Gd (space group P6_3/mmc, antiferromagnetic in BEEF-vdW, unlike the real metal), α-Ga (space group Cmce) and O₂ molecules."]}}, {"method": "optB86b-vdW", "program": "VASP 6.6.1", "values": {"formation energy": -2.678}, "volume_above_measured_percent": 1.1, "magnetic_order": "antiferromagnetic", "notes_on_the_results": {"notes": ["Its formation energy is from hcp Gd (space group P6_3/mmc, antiferromagnetic in optB86b-vdW, unlike the real metal), α-Ga (space group Cmce) and O₂ molecules."]}}, {"method": "optB88-vdW", "program": "VASP 6.6.1", "values": {"formation energy": -2.736}, "volume_above_measured_percent": 2.1, "magnetic_order": "antiferromagnetic", "notes_on_the_results": {"notes": ["Its formation energy is from hcp Gd (space group P6_3/mmc, antiferromagnetic in optB88-vdW, unlike the real metal), α-Ga (space group Cmce) and O₂ molecules."]}}, {"method": "PBE+D3", "program": "our DFT code", "values": {"formation energy": -2.574}, "volume_above_measured_percent": 1.1, "magnetic_order": "antiferromagnetic, undecided", "vCPU_hours": 15, "longest_run": "Our DFT code, PBE+D3 single point with band energies (80 atoms, 4×4×4 k-mesh, bands at 14 k-points, spin-polarised): 6.4 min on 16 vCPUs (AMD EPYC)", "notes_on_the_results": {"notes": ["Its formation energy is from hcp Gd (space group P6_3/mmc, antiferromagnetic in PBE+D3, unlike the real metal), α-Ga (space group Cmce) and O₂ molecules."]}}, {"method": "rev-vdW-DF2", "program": "VASP 6.6.1", "values": {"formation energy": -2.66}, "volume_above_measured_percent": 1.4, "magnetic_order": "antiferromagnetic", "notes_on_the_results": {"notes": ["Its formation energy is from hcp Gd (space group P6_3/mmc, antiferromagnetic in rev-vdW-DF2, unlike the real metal), α-Ga (space group Cmce) and O₂ molecules."]}}, {"method": "revPBE+D3", "program": "our DFT code", "values": {"formation energy": -2.504}, "volume_above_measured_percent": 1.2, "magnetic_order": "antiferromagnetic, undecided", "vCPU_hours": 15, "longest_run": "Our DFT code, revPBE+D3 single point with band energies (80 atoms, 4×4×4 k-mesh, bands at 9 k-points, spin-polarised): 7.0 min on 16 vCPUs (AMD EPYC)", "notes_on_the_results": {"notes": ["Its formation energy is from hcp Gd (space group P6_3/mmc, antiferromagnetic in revPBE+D3, unlike the real metal), α-Ga (space group Cmce) and O₂ molecules."]}}, {"method": "rVV10", "program": "VASP 6.6.1", "values": {"formation energy": -2.668}, "volume_above_measured_percent": 4.2, "magnetic_order": "antiferromagnetic", "notes_on_the_results": {"notes": ["Its formation energy is from hcp Gd (space group P6_3/mmc, antiferromagnetic in rVV10, unlike the real metal), α-Ga (space group Cmce) and O₂ molecules."]}}, {"method": "vdW-DF-cx", "program": "VASP 6.6.1", "values": {"formation energy": -2.634}, "volume_above_measured_percent": 0.0, "magnetic_order": "antiferromagnetic", "notes_on_the_results": {"notes": ["Its formation energy is from hcp Gd (space group P6_3/mmc, antiferromagnetic in vdW-DF-cx, unlike the real metal), α-Ga (space group Cmce) and O₂ molecules."]}}, {"method": "vdW-DF2", "program": "VASP 6.6.1", "values": {"formation energy": -2.701}, "volume_above_measured_percent": 8.6, "magnetic_order": "antiferromagnetic", "notes_on_the_results": {"notes": ["Its formation energy is from hcp Gd (space group P6_3/mmc, antiferromagnetic in vdW-DF2, unlike the real metal), α-Ga (space group Cmce) and O₂ molecules."]}}, {"method": "vdW-DF3-opt2", "program": "VASP 6.6.1", "values": {"formation energy": -2.694}, "volume_above_measured_percent": 0.9, "magnetic_order": "antiferromagnetic", "notes_on_the_results": {"notes": ["Its formation energy is from hcp Gd (space group P6_3/mmc, antiferromagnetic in vdW-DF3-opt2, unlike the real metal), α-Ga (space group Cmce) and O₂ molecules."]}}], "meta-GGAs": [{"method": "r²SCAN", "program": "our DFT code", "values": {"formation energy": -2.769, "cohesive energy": 5.79}, "volume_above_measured_percent": -0.2, "magnetic_order": "antiferromagnetic, undecided", "vCPU_hours": 22, "longest_run": "Our DFT code, r²SCAN single point with band energies (80 atoms, 4×4×4 k-mesh, bands at 14 k-points, spin-polarised): 8.3 min on 16 vCPUs (AMD EPYC)"}, {"method": "r²SCAN", "program": "VASP 6.6.1", "values": {"formation energy": -2.761, "cohesive energy": 5.76}, "volume_above_measured_percent": 0.1, "magnetic_order": "antiferromagnetic, undecided"}, {"method": "r²SCAN+D3", "program": "our DFT code", "values": {"formation energy": -2.813}, "volume_above_measured_percent": -1.0, "magnetic_order": "antiferromagnetic, undecided", "vCPU_hours": 24, "longest_run": "Our DFT code, r²SCAN+D3 single point with band energies (80 atoms, 4×4×4 k-mesh, bands at 9 k-points, spin-polarised): 11 min on 16 vCPUs (AMD EPYC)"}, {"method": "r²SCAN+D4", "program": "our DFT code", "values": {"formation energy": -2.824}, "volume_above_measured_percent": -1.0, "magnetic_order": "antiferromagnetic, undecided", "vCPU_hours": 22, "longest_run": "Our DFT code, r²SCAN+D4 single point (80 atoms, 4×4×4 k-mesh, spin-polarised): 10 min on 16 vCPUs (Intel Xeon)"}, {"method": "r²SCAN+rVV10", "program": "our DFT code", "values": {"formation energy": -2.833, "cohesive energy": 5.94}, "volume_above_measured_percent": -1.1, "magnetic_order": "antiferromagnetic, undecided", "vCPU_hours": 27, "longest_run": "Our DFT code, r²SCAN+rVV10 single point (80 atoms, 4×4×4 k-mesh, spin-polarised): 14 min on 16 vCPUs (Intel Xeon)"}], "hybrid functionals": [{"method": "B3LYP", "program": "our DFT code", "values": {"formation energy": -2.728}, "volume_above_measured_percent": 2.7, "magnetic_order": "antiferromagnetic, undecided", "vCPU_hours": 76, "longest_run": "Our DFT code, B3LYP relaxation (80 atoms, 2 k-points, spin-polarised, 5 steps): 28 min on 32 vCPUs (Intel Xeon)"}, {"method": "HSE06", "program": "our DFT code", "values": {"formation energy": -2.623}, "volume_above_measured_percent": -0.1, "magnetic_order": "antiferromagnetic, undecided", "vCPU_hours": 68, "longest_run": "Our DFT code, HSE06 relaxation (80 atoms, 2 k-points, spin-polarised, 3 steps): 27 min on 32 vCPUs (Intel Xeon)"}, {"method": "HSE06+D3", "program": "our DFT code", "values": {"formation energy": -2.711}, "volume_above_measured_percent": -2.4, "magnetic_order": "antiferromagnetic, undecided", "vCPU_hours": 75, "longest_run": "Our DFT code, HSE06+D3 relaxation (80 atoms, 2 k-points, spin-polarised, 4 steps): 27 min on 32 vCPUs (Intel Xeon)"}, {"method": "HSEsol", "program": "our DFT code", "values": {"formation energy": -2.721}, "volume_above_measured_percent": -2.6, "magnetic_order": "antiferromagnetic, undecided", "vCPU_hours": 77, "longest_run": "Our DFT code, HSEsol relaxation (80 atoms, 2 k-points, spin-polarised, 5 steps): 26 min on 32 vCPUs (AMD EPYC)"}, {"method": "PBE0", "program": "our DFT code", "values": {"formation energy": -2.641}, "volume_above_measured_percent": -0.1, "magnetic_order": "antiferromagnetic, undecided", "vCPU_hours": 60, "longest_run": "Our DFT code, PBE0 single point (80 atoms, 2 k-points, spin-polarised): 15 min on 32 vCPUs (Intel Xeon)"}, {"method": "r²SCAN0", "program": "our DFT code", "values": {"formation energy": -2.822}, "volume_above_measured_percent": -1.7, "magnetic_order": "antiferromagnetic, undecided", "vCPU_hours": 62, "longest_run": "Our DFT code, r²SCAN0 relaxation (80 atoms, 2 k-points, spin-polarised, 4 steps): 17 min on 32 vCPUs (AMD EPYC)", "notes_on_the_results": {"notes": ["Its formation energy is from hcp Gd (space group P6_3/mmc, antiferromagnetic in the lowest state that our search found in r²SCAN0, unlike the real metal), α-Ga (space group Cmce) and O₂ molecules."]}}, {"method": "r²SCANh", "program": "our DFT code", "values": {"formation energy": -2.791}, "volume_above_measured_percent": -0.8, "magnetic_order": "antiferromagnetic, undecided", "vCPU_hours": 56, "longest_run": "Our DFT code, r²SCANh relaxation (80 atoms, 2 k-points, spin-polarised, 4 steps): 17 min on 32 vCPUs (AMD EPYC)"}]}, "without_a_value": [{"methods": ["AM05 in VASP"], "why": "It ran, and gave no value of this that we count. Its report says: Elemental O couldn't be calculated in AM05, so there is no formation energy."}, {"methods": ["LAK in VASP"], "why": "It gave no result. It was stopped before it finished."}, {"methods": ["r²SCAN in ABINIT"], "why": "It gave no result. Our own script stopped ABINIT's run of band energies, because its log had been silent for 30 minutes. But ABINIT logs only the first k-point of such a run, so it was probably still working. That is listed as an error, though the stop was ours."}, {"methods": ["SCAN in VASP"], "why": "Our set-up doesn't run it."}, {"methods": ["revTPSS in VASP"], "why": "Our set-up doesn't run it."}, {"methods": ["MS2 in VASP"], "why": "Our set-up doesn't run it."}, {"methods": ["r²SCAN-L in VASP"], "why": "Our set-up doesn't run it."}, {"methods": ["OFR2 in VASP"], "why": "Our set-up doesn't run it."}]}